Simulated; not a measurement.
{"formula": "SrIrBN", "space_group": "P4/nmm", "property": "Bader charges", "method": {"name": "r²SCAN, with Bader's analysis of the density", "program": "our DFT code", "known_error": "In our tests on over 100 crystals, our DFT code's and VASP's mean charges of an element differed by 0.01 e in the median, and by about 0.3 e at most, in perchlorates, where our DFT code's match a calculation with all the electrons."}, "notes": ["A Bader charge is not an oxidation state: in a salt it's usually smaller, and in an alloy it also counts how the atoms share the space.", "Our own script averages the atoms' charges, and gives any maximum of the density on a bond between two like atoms of a non-metal or metalloid to those atoms.", "Electrons between the atoms, as in an electride, count as an atom's unless the density has a maximum there.", "The values leave out spin–orbit coupling."], "structure": {"origin_choice": 2, "cell": {"a": 3.773, "c": 8.056}, "sites": [["Sr", "2c", 0.25, 0.25, 0.3397], ["Ir", "2a", 0.75, 0.25, 0], ["B", "2c", 0.25, 0.25, 0.8389], ["N", "2c", 0.25, 0.25, 0.6666]], "relaxed_in": "r²SCAN", "starting_structure": "a calculated one from the Alexandria database"}, "values": {"mean_charges_e": {"Sr": 1.49, "Ir": -0.5, "B": 1.07, "N": -2.06}, "mean_basin_volumes_Å3": {"Sr": 16.4, "Ir": 18.6, "B": 4.9, "N": 17.4}}, "ground_state": {"method": "r²SCAN", "program": "our DFT code", "energy_above_hull_meV_per_atom": 75, "magnetic_order": "none"}, "run_times": {"this_property": ["Our DFT code, r²SCAN single point with Bader charges (8 atoms, 726 k-points): 17 s on 4 vCPUs (AMD EPYC)."]}}